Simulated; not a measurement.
{"formula": "La3FeGaS7", "space_group": "P6_3", "property": "lattice thermal conductivity", "of": {"temperature_K": 300}, "method": {"name": "the phonons' Boltzmann equation with three-phonon, four-phonon and isotope scattering but none by spins, and wave-like tunnelling between branches, on forces from r²SCAN", "program": "The DFT code, phono3py 4.13 and FourPhonon 1.3, with our own scripts for the force constants", "known_error": "In our test of r²SCAN near 300 K on 7 crystals with such strongly damped phonons, it was typically a factor of 1.4 from the measured value, and mostly too low. None of those was a metal or a magnet, or held hydrogen."}, "notes": ["The conductivity is a mean over directions, for the perfect lattice as it is at 0 K, whether or not that survives to this temperature.", "The force constants were fitted to the forces in 30 randomly displaced supercells, with Born charges found by perturbation theory with PBEsol+U, on the crystal as relaxed in that, with a U of 3.5 eV on Fe.", "The strongest bonds set the cubic forces' share, which says little of a loosely held atom.", "The carriers' medians are weighted by the heat that each mode carries, and that of the free path needn't be the product of the other two. These medians follow whichever modes still carry the heat, so more scattering can raise them.", "Branches are counted from the lowest at each wavevector.", "The phonons' mesh has 275 wavevectors, and a listed mode's share of the heat is that of all its equivalent wavevectors together. The modes nearest Γ also stand for the longer waves that the mesh misses, so their shares, and those of the lowest frequencies, depend on the mesh.", "Tunnelling between branches is in the conductivity, and is left out of the shares of the heat and of the medians.", "The grains' walls are taken to scatter every phonon. The values by axis within one grain have the bulk crystal's tunnelling.", "An element's sites are numbered in the order in which the structure lists them.", "The heat capacity and the diffusivity too are the vibrations' alone.", "Wavevectors q are in the reciprocal axes of the conventional cell.", "The remaining notes are on the crystal's structure and ground state.", "r²SCAN can choose the wrong magnetic order, or give one to a crystal that really has none."], "caution": "Some of these results are doubtful; see the notes after them.", "structure": {"cell": {"a": 10.194, "c": 6.095}, "sites": [["La", "6c", 0.1426, 0.3738, 0], ["Fe", "2a", 0, 0, 0.207], ["Ga", "2b", "1/3", "2/3", 0.5801], ["S", "2b", "1/3", "2/3", 0.2133], ["S", "6c", 0.0886, 0.2287, 0.451], ["S", "6c", 0.0983, 0.5791, 0.7264]], "relaxed_in": "r²SCAN", "starting_structure": "a measured one from the Crystallography Open Database"}, "values": {"conductivity_W_per_m_K": 0.9, "conductivity_by_axis_W_per_m_K": {"a": 0.7, "b": 0.7, "c": 1.3}, "isotopically_pure_conductivity_W_per_m_K": 0.91, "conductivity_in_100_nm_grains_W_per_m_K": 0.74, "conductivity_by_axis_within_one_100_nm_grain_W_per_m_K": {"a": 0.61, "b": 0.61, "c": 0.99}, "frequency_below_which_heat_is_carried_in_100_nm_grains_cm-1": {"50%": 39, "90%": 132}, "percent_of_heat_by_the_lowest_three_branches_in_100_nm_grains": 65, "lattice_thermal_diffusivity_mm2_per_s": 0.54, "isochoric_heat_capacity_MJ_per_m3_K": 1.68, "heat_carriers": {"median_free_path_nm": 19, "median_speed_km_per_s": 2.2, "median_lifetime_ps": 6.2, "percent_of_heat_capacity_that_carries_half_the_heat": 0.29}, "frequency_below_which_heat_is_carried_cm-1": {"50%": 34, "90%": 103}, "percent_of_heat_by_frequency_cm-1": {"0 to 20": 13, "20 to 40": 54, "40 to 60": 13, "60 to 80": 7, "80 to 100": 3, "100 to 120": 2, "120 to 140": 2, "140 to 160": 2, "over 160": 5}, "percent_of_heat_by_branch": {"1": 13, "2": 28, "3": 32, "4": 3, "5": 2, "6": 2, "7 to 72": 19}, "modes_that_carry_the_most_heat": [{"branch": 3, "at": "q = (0, 0, 1/11)", "equivalent_wavevectors": 2, "frequency_cm-1": 21, "speed_km_per_s": 4.1, "lifetime_ps": 69, "percent_of_heat": 13.4}, {"branch": 2, "at": "q = (1/5, 0, 0)", "equivalent_wavevectors": 6, "frequency_cm-1": 21, "speed_km_per_s": 2.6, "lifetime_ps": 27, "percent_of_heat": 9.8}, {"branch": 3, "at": "q = (1/5, 0, 1/11)", "equivalent_wavevectors": 12, "frequency_cm-1": 39, "speed_km_per_s": 3.9, "lifetime_ps": 6.4, "percent_of_heat": 8.5}, {"branch": 3, "at": "q = (1/5, 0, 0)", "equivalent_wavevectors": 6, "frequency_cm-1": 32, "speed_km_per_s": 3.9, "lifetime_ps": 5.1, "percent_of_heat": 4.2}, {"branch": 2, "at": "q = (1/5, 0, 1/11)", "equivalent_wavevectors": 12, "frequency_cm-1": 20, "speed_km_per_s": 2.0, "lifetime_ps": 11, "percent_of_heat": 4.0}, {"branch": 3, "at": "q = (0, 0, 2/11)", "equivalent_wavevectors": 2, "frequency_cm-1": 41, "speed_km_per_s": 4.0, "lifetime_ps": 19, "percent_of_heat": 3.2}, {"branch": 1, "at": "q = (0, 0, 1/11)", "equivalent_wavevectors": 2, "frequency_cm-1": 12, "speed_km_per_s": 2.6, "lifetime_ps": 39, "percent_of_heat": 2.9}, {"branch": 2, "at": "q = (0, 0, 1/11)", "equivalent_wavevectors": 2, "frequency_cm-1": 14, "speed_km_per_s": 2.5, "lifetime_ps": 38, "percent_of_heat": 2.8}], "heat_capacity_weighted_anharmonic_linewidth_percent_of_frequency": 5.7, "cubic_forces_at_classical_thermal_displacements_percent_of_harmonic": 19, "four_phonon_percent_of_heat_carrying_phonons_scattering": 13, "tunnelling_percent_of_conductivity": 32}, "ground_state": {"method": "r²SCAN", "program": "dft", "energy_above_hull_meV_per_atom": 0, "magnetic_order": "antiferromagnetic", "kind_of_order_is_decided_in_this_method": false}, "notes_on_the_results": {"notes": ["The forces are those of the antiferromagnetic state that was calculated, at 0 K. Its spins then have less symmetry than the crystal, so the fit averages the force constants over their domains, and misses the harmonic forces by 1.5%. Heat that the spins carry is left out, and so is their scattering of phonons. That scattering would lower the lattice's part, above all where the spins are disordered. In our test at 300 K, MnF₂, MnO and MnTe, and NiO and Fe₂O₃ with a U, came out at 0.7 to 1.4 times their measured conductivities, but Cr₂O₃ at 3.4 times.", "The conductivity would be 10% higher without four-phonon scattering, and unchanged in the relaxation-time approximation.", "Our own correction for the longest sound waves, which phono3py's mesh samples poorly, gives 11% of the conductivity.", "Tunnelling isn't calculated again for the mean values without four-phonon scattering, with one isotope of each element and in grains, but is held at 0.29 W/(m K).", "By the fitted force constants, the lowest optical mode at Γ is 51 cm⁻¹, moving the atoms mostly perpendicular to c, with 80% of its kinetic energy on La and 16% on S (11% on S2); and the lowest mode of the waves that double the cell, at M, is 25 cm⁻¹, moving the atoms mostly perpendicular to c, with 69% of its kinetic energy on La and 21% on S (11% on S3). Under 40 cm⁻¹ the fit can be off by tens of cm⁻¹, and can hide a weak instability.", "At 300 K its phonons are strongly damped. Heat then also shifts their frequencies, which is left out, and can change the value by a third or more.", "A separate calculation of its harmonic spectrum, by frozen waves, found no imaginary mode at its own wavevectors.", "The remaining notes are on the crystal's structure and ground state.", "The magnetic order is undecided, since the states that were compared may fill their orbitals differently.", "A distortion to a lower symmetry strains the crystal by up to 0.6% and shifts atoms by up to 0.04 Å, which is averaged out in the structure that is given.", "Without a U, the gap in r²SCAN of a compound with moments on an open d shell can be several times too narrow."]}, "run_times": {"this_property": ["Drawing of randomly displaced supercells: 3 s on 4 vCPUs (AMD EPYC).", "r²SCAN single point, 32 runs (spin-polarised): from 3.2 min (144 atoms, 2 k-points) to 19 min (144 atoms, 2×2×2 k-mesh) on 16 vCPUs (AMD EPYC), summing to 4.8 h.", "r²SCAN single point, 2 runs (240 atoms, 2×2×2 k-mesh, spin-polarised): 24 to 57 min each on 32 vCPUs.", "PBEsol+U single point, 3 runs (spin-polarised): from 65 s (24 atoms, 80 k-points) to 2.7 min (48 atoms, 40 k-points) on 16 vCPUs, summing to 4.9 min.", "PBEsol+U search for the lowest filling of the orbitals, with its SCF unconverged (48 atoms, 4 k-points, spin-polarised, light settings): 8.3 min on 4 vCPUs (AMD EPYC).", "PBEsol+U relaxation (48 atoms, 12 k-points, spin-polarised, 6 steps): 2.0 min on 16 vCPUs (AMD EPYC).", "PBEsol+U single point with band energies, 2 runs (24 atoms, 80 k-points, spin-polarised): 91 s (bands at 52 k-points) and 2.3 min (bands at 70 k-points) on 16 vCPUs (AMD EPYC).", "PBEsol+U DFPT permittivity and Born charges with their ground state (24 atoms, 32 k-points, 256-point k-mesh for the field's response in a reduced basis, spin-polarised): 21 min on 32 vCPUs (Intel Xeon).", "phono3py and FourPhonon, phonon Boltzmann transport with three-phonon scattering and randomly sampled four-phonon processes, after a fit of force constants to given forces (24 atoms, 275 three-phonon q-points): 3.2 min on 16 vCPUs (AMD EPYC).", "Together these used 136 vCPU-hours."]}}